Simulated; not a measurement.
{"fragment": "CH2CCHCH", "formula": "C4H4", "face": "Rh(111)", "about": "Part of a network of reactions for the thermal atomic layer deposition of Rh on itself. The slab was cut from the crystal at rev-vdW-DF2's lattice (a = 3.811 Å), and is 6.6 Å thick, with its lowest 50% of atoms held. In rev-vdW-DF2's tests of this slab with Cl, CO and an adatom, a finer k-mesh than the energies' moved an energy of adsorption by up to 0.01 eV (0.6%), a wider cell (where the site was the same) by 0.04 eV (2.1%), and more held layers by 0.06 eV (3.0%), where the percentages are of those energies' mean size. The clean slab has no moment in rev-vdW-DF2, but r²SCAN+rVV10 has a magnetic state that is 3 meV an atom lower, which isn't used.", "method": "Plane-wave PAW DFT. rev-vdW-DF2 made the structures and vibrations, from starts that learned potentials proposed, and r²SCAN+rVV10, optB88-vdW and RPBE are single points on those structures. optB88-vdW is close kin to rev-vdW-DF2, so their agreement shows little, and RPBE has no dispersion, so it binds large fragments too weakly. A star marks what is adsorbed. Each fragment is alone in its cell on a clean face, where a film that grows is crowded and rough. Energies are electronic, with no zero-point energy unless they say so. The slab is Rh64, with its lowest 32 atoms held, in a cell of 1.01 nm² by 22.5 Å, with a dipole correction. Its k-mesh is 2×2 shifted for structures and 3×3 shifted for energies, which are extrapolated from a Gaussian smearing of 0.2 eV. Each energy had a search for lower electronic states. rev-vdW-DF2's also tested for a magnet, and the other methods have spin only where it found one. Free molecules and solids were relaxed in rev-vdW-DF2 too, in cells and meshes of their own, and each method has one cutoff for them and the slab. Atoms count as bonded within 1.22 times the sum of their covalent radii plus 0.1 Å, and hollows of different stacking aren't told apart. Wavenumbers are with the slab held still, so by the reduced mass the stretch of a bond to one of its atoms is too low, by up to about half where that atom is much the lighter.", "search": "The learned potential PET-MAD relaxed 112 starts, which were made by docking it at random sites. It then tried 64 changes to the lowest. Another learned potential relaxed 144 more starts. DFT relaxed 3 of the proposed structures.", "known_errors": ["Against 9 binding energies of H, O and small molecules on Ru, Rh and Ir, derived from measurements, the mean absolute error was 0.33 eV (29% of the mean size) in rev-vdW-DF2, 0.49 (43%) in r²SCAN+rVV10, 0.33 (29%) in optB88-vdW and 0.29 (25%) in RPBE. In rev-vdW-DF2, all of them were too strong. RPBE's error is mostly that of NH₃ and two alkanes, which it binds too weakly or not at all. In rev-vdW-DF2, 7 differences between them of over 0.2 eV (0.61 on average) were 25% off, and 100% had the right sign. So rev-vdW-DF2 missed our pass mark (0.2 eV and 25%, with differences under 50% off and 85% right in sign). Trends between faces are barely tested. No measured case had a halogen, a precursor or a large ligand, or was on Mo or a compound.", "A random 75 early fragments were searched again, about three times as hard and from another seed. In rev-vdW-DF2 that found a state over 0.1 eV lower (3% of a mean formation energy) in 6 of them, by at most 0.8 eV. The larger ones among them had had about 50 to 65 starts on PET-MAD, where later ones have 112."], "formation_energy_eV": {"reaction": "4 CH4(g) → CH2CCHCH* + 6 H2(g)", "rev-vdW-DF2": 3.36, "r²SCAN+rVV10": 3.61, "optB88-vdW": 3.48, "RPBE": 4.97, "range": "1.61 eV, 42% of their mean size (0.25 eV without RPBE)", "signs": "agree"}, "in_rev-vdW-DF2": {"bonded": "C to 3 Rh (×2); C to 1 Rh (×2)", "bonds_to_the_slab_Å": {"C1–Rh(s)": [1.99, 2.23, 2.42], "C3–Rh(s)": [2.18], "C5–Rh(s)": [2.01, 2.37, 2.42], "C6–Rh(s)": [2.13]}, "own_bonds_Å": {"C1–H2": 1.11, "C1–C3": 1.43, "C3–H4": 1.1, "C3–C5": 1.44, "C5–C6": 1.44, "C6–H7": 1.1, "C6–H8": 1.1}, "bader_charge_e": -0.43, "bader_charges_e": {"C1": -0.25, "H2": 0.05, "C3": -0.07, "H4": 0.05, "C5": -0.18, "C6": -0.1, "H7": 0.04, "H8": 0.03}, "work_function_eV": {"clean": 5.43, "with_it": 4.83}, "d_band_centre_of_the_bonded_atoms_when_clean_eV": -1.77, "largest_move_of_a_slab_atom_Å": 0.12, "wavenumbers_cm-1": "120 194 228 313 371 427 465 514 556 647 707 870 902 913 1022 1127 1179 1210 1348 1401 2854 2945 2986 3020", "poses_and_their_eV_above_it_on_the_structures_mesh": [["C to 3 Rh (×2); C to 1 Rh (×2)", 0.0], ["C to 2 Rh (×2); C to 1 Rh (×2)", 0.08], ["C to 2 Rh (×2); C to 1 Rh (×2)", 0.44]], "structure_Å": "C1 0.00 0.00 1.59; H2 -0.71 0.63 2.18; C3 0.26 -1.29 2.15; H4 -0.34 -1.64 3.00; C5 1.31 -2.15 1.66; C6 1.47 -3.50 2.13; H7 2.48 -3.85 2.36; H8 0.71 -3.90 2.82; Rh(s) -0.37 -1.61 0.08; Rh(s) -1.69 0.77 0.03; Rh(s) 1.04 0.78 0.08; Rh(s) 1.05 -3.97 0.10; Rh(s) 2.42 -1.59 0.08"}, "run_times": ["a search for a fragment's poses with the learned potential PET-MAD (72 atoms): 357 s on 16 vCPUs (Intel Xeon).", "relaxations with a learned potential, and not DFT (72 atoms): 20 s on one shared H100.", "rev-vdW-DF2 relaxation of a slab, 4 runs (64 to 72 atoms): 27 to 132 s each on 16 vCPUs (AMD EPYC, Intel Xeon).", "rev-vdW-DF2 single point on a slab, with a search for lower electronic states, 3 runs (64 to 72 atoms): 21 to 809 s each on 16 vCPUs (AMD EPYC, Intel Xeon).", "r²SCAN+rVV10 single point on a slab, with a search for lower electronic states, 2 runs (64 to 72 atoms): 103 to 631 s each on 16 vCPUs (AMD EPYC, Intel Xeon).", "optB88-vdW single point on a slab, with a search for lower electronic states, 2 runs (64 to 72 atoms): 43 to 73 s each on 16 vCPUs (AMD EPYC, Intel Xeon).", "RPBE single point on a slab, with a search for lower electronic states, 2 runs (64 to 72 atoms): 26 to 39 s each on 16 vCPUs (AMD EPYC).", "rev-vdW-DF2 force constants of an adsorbate by finite differences in the DFT code, 2 runs (72 atoms): 453 to 1,338 s each on 16 vCPUs (Intel Xeon)."]}